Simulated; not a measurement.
{"material": "amorphous SiO₂/largely crystalline HfO₂ with an oxide layer of 75% Ba and 25% B", "family": "dipole layers between amorphous silica and largely crystalline hafnia", "design": {"dopant": "B", "codopant": "Ba", "share": 75}, "added_cations_1e14_per_cm2": {"B": 1.81, "Ba": 5.44}, "method": "Learned potentials made this structure. NEP89 quenched the two films, and PET-MAD relaxed them, and then, with every mass set to 25 u, melted the middle of the stack at 5000 K, held it at 3200 K for 4.5 ps, cooled it to 1400 K in 9 ps and then to 100 K, and relaxed it. r²SCAN at 500 eV (PAW, Γ point, dipole correction) then relaxed it for up to 12 steps, towards 0.12 eV/Å. Atoms tagged 0 stayed where the potentials put them, and those tagged 2 moved as one body. The undoped stacks' and crystalline oxides' values were calculated beforehand in the DFT code, with the same PAW files. A threshold shift is the vacuum step of a blank, which is the same stack with a layer of HfO₂, less this stack's.", "check_against_measurements": "This method missed its check: for six elements, differences between mean shifts were 0.32 V off, where 0.25 was allowed and predicting no change gives 0.44. That supports a large change's direction, and not its size. The other quantities are unchecked. No measured shift was compared for B. No measured shift was compared for Ba.", "limits": "There is no silicon channel, gate metal or fixed charge, and the layer was put at the interface by hand. The potentials have no explicit long-range electrostatics. PET-MAD's energies favour large dipoles more than r²SCAN's do, so it probably exaggerates differences between layers. The slab's free faces can set its gap. The melt's height is fixed by an assumed volume for each oxide, which the added thickness mostly repeats.", "note": "This is one small glass. Its step scatters from glass to glass by 0.6 to 1.2 V, depending on the layer, so only the mean of many is a prediction. A state's shares are as the DFT code divides it among the atoms, and another division would give other shares.", "zero_of_the_shifts": "The blank only adds HfO₂ to HfO₂, which should shift nothing, yet its vacuum step lies 0.26 ± 0.05 V from that of the stack with no layer, for an unknown cause. So the zero of these shifts is unsure by about that much, and those from the blank were mostly more negative than the measured ones.", "threshold_shift_of_all_cells_V": {"mean": -1.201, "standard_error": 0.093, "cells": 127, "mean_from_the_stack_with_no_layer": -0.94}, "r2SCAN": {"vacuum_step_hafnia_less_silica_eV": -0.632, "slab_gap_eV": 3.863, "highest_filled_state_shares": {"Si": 0.01, "O": 0.95, "Hf": 0.03, "Ba": 0.01, "B": 0.0}, "lowest_empty_state_shares": {"Si": 0.35, "O": 0.61, "Hf": 0.02, "Ba": 0.02, "B": 0.0}, "threshold_shift_V": -0.894, "largest_force_left_eV_per_angstrom": 0.117, "dopants": {"B": {"effective_coordination_number": 2.9, "oxygen_bond_angstrom": 1.376, "share_of_its_oxygens_on_Si": 0.17, "share_of_its_oxygens_on_Hf": 0.5}, "Ba": {"effective_coordination_number": 5.17, "oxygen_bond_angstrom": 2.683, "share_of_its_oxygens_on_Si": 0.61, "share_of_its_oxygens_on_Hf": 0.68}}, "Si_O_Si_bridges": 37, "oxygens_on_one_Si": 21, "O_O_bonds": 0}, "structure_from_the_learned_potentials": {"cell_angstrom": [10.5, 10.5, 30.0], "elements": "Si Si O O Si O Si O Si Si O O O O O O Si O O Si O O Si O O O O O Si O O O O Si O O Si Si O O Si O Si Si O O Si Si O O O O O O Si O O O O O O O Si O O Si O Si Si O O Si O O O Hf Hf O Hf Hf O Hf Hf O O O O O O Hf O O O O O O O O O Hf Hf O O O Hf Hf O O O Hf O O O O Hf O Hf O O Hf Hf O Hf Hf Hf Hf O O O O O Hf O Hf O O O O O Hf O O O Hf Ba O O O O Ba B O Ba O Ba Ba Ba O O O B", "tags": "10101111000111100010000110110000000110011110001110101001110001100001000111221222111212212211122122212112111212222121112212112121112222112121112211111111111111111", "positions_angstrom": [[5.605, 10.267, 17.568], [3.743, 7.962, 6.428], [2.187, 2.585, 17.341], [6.683, 7.696, 8.323], [1.594, 2.464, 18.839], [1.165, 7.692, 9.814], [4.978, 3.276, 11.916], [2.735, 5.648, 9.523], [7.82, 4.75, 7.481], [2.595, 2.684, 7.757], [5.491, 1.182, 6.594], [5.076, 7.25, 12.909], [9.75, 9.048, 10.964], [5.617, 10.444, 10.921], [8.192, 0.698, 10.976], [7.615, 5.301, 8.999], [2.109, 6.927, 8.737], [10.08, 1.79, 8.594], [6.281, 6.479, 10.806], [6.416, 6.373, 9.207], [4.412, 10.348, 8.556], [3.906, 3.559, 8.077], [4.159, 0.345, 7.02], [5.535, 4.592, 12.701], [4.019, 2.318, 12.76], [9.396, 4.462, 7.318], [6.344, 2.441, 11.549], [3.588, 8.694, 10.606], [6.806, 7.455, 6.711], [1.114, 6.364, 7.605], [6.284, 1.548, 9.091], [2.072, 2.208, 9.194], [2.573, 7.153, 5.576], [4.028, 4.717, 9.198], [5.128, 5.672, 8.545], [1.819, 0.772, 14.324], [0.029, 8.851, 9.566], [6.64, 1.864, 7.525], [7.368, 5.939, 6.456], [6.844, 0.829, 17.245], [0.144, 0.668, 14.568], [0.64, 1.129, 18.855], [6.534, 4.725, 17.564], [9.496, 8.738, 6.783], [3.752, 9.564, 6.128], [1.523, 3.654, 7.084], [6.087, 6.118, 12.407], [0.738, 1.331, 9.652], [4.314, 3.932, 10.58], [0.493, 5.216, 5.388], [4.314, 2.52, 15.505], [6.892, 3.44, 7.248], [10.099, 2.209, 14.684], [9.544, 8.254, 8.344], [1.056, 6.641, 6.013], [8.731, 6.285, 15.291], [0.879, 10.208, 9.271], [0.479, 1.634, 11.159], [3.296, 7.754, 7.992], [2.926, 1.389, 6.867], [8.011, 1.134, 7.128], [7.056, 6.183, 18.015], [6.702, 1.178, 10.616], [10.473, 7.84, 5.831], [5.292, 7.533, 6.095], [9.605, 1.288, 7.1], [10.063, 10.273, 6.718], [4.48, 9.774, 10.023], [0.107, 3.94, 6.38], [7.954, 8.522, 6.241], [10.096, 2.412, 5.991], [8.9, 10.047, 11.966], [8.043, 0.627, 19.952], [0.288, 9.396, 20.946], [1.86, 4.093, 22.795], [8.58, 0.592, 24.177], [6.993, 1.996, 18.986], [4.578, 7.598, 22.602], [3.333, 0.594, 24.186], [5.994, 2.344, 23.076], [3.987, 9.53, 13.572], [4.032, 0.828, 20.56], [3.953, 0.765, 14.611], [9.831, 4.096, 22.591], [0.228, 2.404, 21.086], [9.83, 0.595, 22.595], [4.629, 2.348, 24.553], [5.793, 8.767, 20.746], [4.579, 0.598, 22.599], [0.747, 5.844, 23.077], [1.98, 5.583, 16.988], [6.161, 8.814, 18.005], [8.569, 3.105, 19.52], [9.828, 7.596, 22.592], [1.859, 7.596, 22.796], [0.788, 3.946, 19.051], [9.877, 2.347, 24.551], [7.437, 9.345, 24.6], [7.437, 5.84, 24.606], [6.948, 7.418, 19.579], [5.994, 9.344, 23.079], [5.074, 0.63, 18.908], [3.114, 9.602, 20.638], [2.187, 2.345, 24.612], [10.03, 7.545, 20.368], [9.924, 0.669, 20.426], [5.583, 2.351, 20.884], [2.188, 9.345, 24.611], [3.308, 7.452, 18.796], [3.332, 7.595, 24.188], [7.109, 0.594, 22.785], [4.579, 4.102, 22.601], [1.859, 0.595, 22.798], [7.633, 3.643, 17.044], [0.746, 2.344, 23.08], [4.376, 10.269, 16.466], [9.757, 4.248, 20.505], [3.226, 5.845, 20.818], [9.878, 9.341, 24.551], [8.583, 7.591, 24.178], [2.052, 5.88, 19.106], [7.436, 2.342, 24.6], [5.985, 9.045, 13.571], [3.992, 7.83, 20.616], [0.746, 9.344, 23.08], [3.495, 3.981, 16.566], [7.109, 4.094, 22.786], [0.546, 7.266, 18.688], [6.985, 7.872, 14.859], [8.601, 6.025, 20.365], [7.106, 7.592, 22.793], [3.332, 4.094, 24.187], [9.878, 5.842, 24.548], [8.582, 4.092, 24.176], [0.657, 5.836, 20.918], [8.572, 8.484, 19.416], [4.629, 5.845, 24.563], [2.787, 2.263, 20.0], [2.186, 5.845, 24.607], [4.624, 4.352, 20.375], [9.852, 0.018, 13.191], [5.789, 5.989, 20.795], [4.631, 9.347, 24.557], [5.992, 5.842, 23.084], [10.064, 4.254, 16.416], [2.482, 4.881, 14.896], [5.328, 4.832, 16.496], [5.997, 3.889, 18.9], [10.401, 10.16, 15.785], [1.515, 3.052, 12.858], [7.759, 6.741, 14.503], [1.895, 7.254, 15.24], [1.975, 9.183, 17.22], [3.548, 4.49, 18.668], [6.957, 2.665, 14.789], [8.615, 8.619, 16.735], [2.412, 7.867, 12.779], [7.473, 6.134, 13.259], [5.976, 0.434, 14.272], [7.628, 9.221, 12.487], [2.109, 6.014, 15.65]]}, "structure_after_r2SCAN": {"cell_angstrom": [10.5, 10.5, 30.0], "elements": "Si Si O O Si O Si O Si Si O O O O O O Si O O Si O O Si O O O O O Si O O O O Si O O Si Si O O Si O Si Si O O Si Si O O O O O O Si O O O O O O O Si O O Si O Si Si O O Si O O O Hf Hf O Hf Hf O Hf Hf O O O O O O Hf O O O O O O O O O Hf Hf O O O Hf Hf O O O Hf O O O O Hf O Hf O O Hf Hf O Hf Hf Hf Hf O O O O O Hf O Hf O O O O O Hf O O O Hf Ba O O O O Ba B O Ba O Ba Ba Ba O O O B", "tags": "10101111000111100010000110110000000110011110001110101001110001100001000111221222111212212211122122212112111212222121112212112121112222112121112211111111111111111", "positions_angstrom": [[5.323, 10.799, 17.388], [3.743, 7.962, 6.428], [1.749, 3.088, 17.131], [6.683, 7.696, 8.323], [1.176, 2.989, 18.645], [1.157, 7.702, 9.806], [4.937, 3.34, 11.895], [2.726, 5.64, 9.513], [7.82, 4.75, 7.481], [2.595, 2.684, 7.757], [5.491, 1.182, 6.594], [4.967, 7.371, 12.856], [9.684, 9.057, 10.945], [5.528, 10.529, 10.952], [8.147, 0.736, 10.914], [7.615, 5.301, 8.999], [2.109, 6.927, 8.737], [10.08, 1.79, 8.594], [6.245, 6.502, 10.796], [6.416, 6.373, 9.207], [4.412, 10.348, 8.556], [3.906, 3.559, 8.077], [4.159, 0.345, 7.02], [5.417, 4.685, 12.681], [3.926, 2.394, 12.681], [9.396, 4.462, 7.318], [6.309, 2.507, 11.554], [3.627, 8.637, 10.565], [6.806, 7.455, 6.711], [1.114, 6.364, 7.605], [6.284, 1.548, 9.091], [2.072, 2.208, 9.194], [2.573, 7.153, 5.576], [4.028, 4.717, 9.198], [5.128, 5.672, 8.545], [1.631, 0.99, 14.21], [0.011, 8.857, 9.577], [6.64, 1.864, 7.525], [7.368, 5.939, 6.456], [6.499, 1.419, 17.057], [-0.042, 0.918, 14.413], [0.16, 1.704, 18.633], [6.145, 5.284, 17.343], [9.496, 8.738, 6.783], [3.752, 9.564, 6.128], [1.523, 3.654, 7.084], [5.974, 6.224, 12.398], [0.734, 1.342, 9.664], [4.289, 3.931, 10.553], [0.493, 5.216, 5.388], [3.888, 2.897, 15.308], [6.892, 3.44, 7.248], [9.936, 2.467, 14.392], [9.544, 8.254, 8.344], [1.056, 6.641, 6.013], [8.65, 6.541, 15.215], [0.866, 10.216, 9.297], [0.481, 1.676, 11.16], [3.296, 7.754, 7.992], [2.926, 1.389, 6.867], [8.011, 1.134, 7.128], [6.667, 6.744, 17.774], [6.653, 1.228, 10.628], [10.473, 7.84, 5.831], [5.292, 7.533, 6.095], [9.605, 1.288, 7.1], [10.063, 10.273, 6.718], [4.461, 9.78, 10.026], [0.107, 3.94, 6.38], [7.954, 8.522, 6.241], [10.096, 2.412, 5.991], [8.806, 10.073, 11.915], [7.581, 1.242, 19.808], [-0.137, 9.991, 20.74], [1.383, 4.69, 22.58], [8.102, 1.189, 23.962], [6.587, 2.6, 18.797], [4.101, 8.195, 22.387], [2.856, 1.191, 23.972], [5.517, 2.941, 22.862], [3.826, 9.738, 13.455], [3.65, 1.343, 20.329], [3.746, 1.026, 14.425], [9.353, 4.693, 22.376], [-0.215, 2.987, 20.874], [9.352, 1.192, 22.38], [4.152, 2.944, 24.338], [5.36, 9.355, 20.522], [4.102, 1.195, 22.384], [0.269, 6.441, 22.862], [1.494, 5.97, 16.783], [5.891, 9.353, 17.801], [8.194, 3.689, 19.26], [9.35, 8.192, 22.377], [1.382, 8.193, 22.582], [0.396, 4.477, 18.861], [9.4, 2.944, 24.336], [6.96, 9.942, 24.386], [6.959, 6.437, 24.391], [6.554, 8.005, 19.348], [5.516, 9.941, 22.864], [4.719, 1.159, 18.691], [2.699, 10.138, 20.329], [1.709, 2.942, 24.397], [9.63, 8.134, 20.165], [9.471, 1.252, 20.227], [5.145, 2.94, 20.659], [1.71, 9.942, 24.396], [2.947, 7.929, 18.546], [2.854, 8.191, 23.974], [6.631, 1.191, 22.57], [4.102, 4.699, 22.386], [1.382, 1.191, 22.584], [7.222, 4.171, 16.848], [0.269, 2.941, 22.865], [4.095, 10.719, 16.308], [9.339, 4.83, 20.291], [2.783, 6.386, 20.591], [9.401, 9.938, 24.336], [8.105, 8.188, 23.963], [1.633, 6.402, 18.871], [6.958, 2.939, 24.385], [5.82, 9.235, 13.497], [3.588, 8.354, 20.376], [0.268, 9.94, 22.865], [3.119, 4.423, 16.326], [6.632, 4.691, 22.572], [0.162, 7.843, 18.483], [6.837, 8.042, 14.761], [8.188, 6.619, 20.136], [6.628, 8.189, 22.578], [2.854, 4.691, 23.973], [9.4, 6.439, 24.333], [8.105, 4.689, 23.961], [0.226, 6.404, 20.699], [8.185, 9.084, 19.231], [4.151, 6.442, 24.348], [2.366, 2.734, 19.775], [1.708, 6.442, 24.393], [4.21, 4.92, 20.15], [9.729, 0.095, 13.125], [5.326, 6.612, 20.555], [4.153, 9.944, 24.342], [5.514, 6.439, 22.869], [9.755, 4.425, 16.292], [2.159, 5.44, 14.677], [4.912, 5.328, 16.298], [5.618, 4.501, 18.715], [10.133, 10.583, 15.73], [1.35, 3.304, 12.774], [7.638, 6.93, 14.443], [1.559, 7.787, 15.195], [1.689, 9.794, 17.14], [3.132, 4.978, 18.449], [6.702, 2.918, 14.729], [8.501, 8.842, 16.58], [2.308, 7.963, 12.768], [7.35, 6.218, 13.255], [5.82, 0.615, 14.196], [7.503, 9.288, 12.416], [1.706, 6.512, 15.51]]}, "run_times": ["melt and quench of 2 cells with the learned potential PET-MAD, 64 runs (161 atoms): 2,412 to 5,776 s each on 4 vCPUs (AMD EPYC, Intel Xeon).", "r²SCAN relaxation, 127 runs (161 atoms): 145 to 1,361 s each on 16 vCPUs (AMD EPYC, Intel Xeon).", "HSE06 single point, 4 runs (161 atoms): 415 to 1,049 s each on 16 vCPUs (AMD EPYC, Intel Xeon)."]}